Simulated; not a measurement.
{"formula": "Sc4HfAg3", "space_group": "P4/mmm", "property": "electric field gradients and quadrupole couplings", "method": {"name": "r²SCAN", "program": "dft", "known_error": "In our tests on 74 crystals, 83 quadrupole couplings of various elements lay typically 10% from the measured ones, and within 25% four times in five, though small ones can be far off."}, "notes": ["The gradients are for atoms at rest. Vzz is the tensor's principal value of largest size. A coupling is the size of eQVzz/h, for the isotope's tabulated quadrupole moment Q (Stone, IAEA, INDC(NDS)-0833, 2021). A site's number counts its element's sites in the structure's order.", "Spin–orbit coupling is left out, which can move the gradients at and beside Hf. In our tests it moved some heavy elements' by next to nothing, and Bi's in Bi₂Se₃ by over half."], "caution": "Some of these results are doubtful; see the notes after them.", "values": {"sites": {"Sc1": {"Vzz_1e21_V_per_m2": -0.86, "asymmetry": 0.0, "Vzz_axis": "along c", "isotope": "45Sc", "quadrupole_coupling_size_MHz": 4.56, "highest_NQR_line_MHz": 0.977}, "Sc2": {"Vzz_1e21_V_per_m2": -0.31, "asymmetry": 0.0, "Vzz_axis": "along c", "isotope": "45Sc", "quadrupole_coupling_size_MHz": 1.63, "highest_NQR_line_MHz": 0.348}, "Hf": {"Vzz_1e21_V_per_m2": 9.26, "asymmetry": 0.0, "isotope": "177Hf", "quadrupole_coupling_size_MHz": 754, "highest_NQR_line_MHz": 162}, "Ag1": {"Vzz_1e21_V_per_m2": -1.85, "asymmetry": 0.0}, "Ag2": {"Vzz_1e21_V_per_m2": -2.53, "asymmetry": 0.0}}}, "structure": {"cell": {"a": 3.295, "c": 15.287}, "sites": [["Sc", "2g", 0, 0, 0.1416], ["Sc", "2g", 0, 0, 0.3819], ["Hf", "1c", 0.5, 0.5, 0], ["Ag", "1d", 0.5, 0.5, 0.5], ["Ag", "2h", 0.5, 0.5, 0.2635]], "relaxed_in": "r²SCAN", "starting_structure": "a calculated one from the Alexandria database"}, "ground_state": {"method": "r²SCAN", "program": "dft", "energy_above_hull_meV_per_atom": 36, "magnetic_order": "none"}, "notes_on_the_results": {"notes": ["At Hf, Ag1 and Ag2, a coarser mesh of k-points may change the gradient by up to a quarter, or by 0.04 × 10²¹ V/m² where it is small."]}, "run_times": {"this_property": ["r²SCAN single point with electric field gradients (8 atoms, 2,400 k-points): 17 s on 16 vCPUs (AMD EPYC).", "r²SCAN single point with electric field gradients (8 atoms, 1,176 k-points): 25 s on 4 vCPUs (AMD EPYC).", "Together these used 6.2 vCPU-minutes."]}}